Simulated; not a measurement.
{"formula": "CrP2", "space_group": "Cmc2_1", "property": "band gap", "method": {"name": "HSE06, without phonons or spin–orbit coupling, but for the values that name the coupling", "program": "dft", "known_error": "In our tests on eight compounds of Cr, Fe, Co or Ni without moments, HSE06's gap was always wider than the measured one, by 0.5 to 2.3 eV, about as much as it lay above plain r²SCAN's."}, "notes": ["HSE06's band edges were sought on its k-mesh, at points where the ground state's bands lie at or near their edges, and where its own levels pointed to a narrower gap. So a place that symmetry doesn't fix is usually taken from those bands, and is only rough.", "The change that spin–orbit coupling makes to the gap is from HSE06 made self-consistent with it.", "Coordinates of k are in the reciprocal axes of the conventional cell.", "The remaining notes are on the crystal's structure and ground state.", "r²SCAN puts the magnetic metals Cr, Fe and Co too low in energy beside many of their compounds, so one that has been made can seem unstable, most of all where that element is among its competing phases."], "caution": "The crystal's structure or ground state is in some doubt; see the notes after the results.", "structure": {"cell": {"a": 2.942, "b": 10.762, "c": 4.844}, "sites": [["Cr", "4a", 0, 0.0949, 0], ["P", "4a", 0, 0.298, 0.1994], ["P", "4a", 0, 0.4339, 0.8702]], "relaxed_in": "r²SCAN", "starting_structure": "a guess, made by putting other elements into another crystal's structure, and relaxing or resizing it with learned potentials"}, "values": {"band_gap_eV": 0.25, "gap_type": "indirect", "valence_top_at": "near k = (0, 0, 0.42)", "conduction_bottom_at": "near k = (0.03, 1, 0)", "least_direct_gap_eV": 0.41, "least_direct_gap_at": "near k = (0.02, 1, 0)", "band_gap_with_spin_orbit_eV": 0.25, "least_direct_gap_with_spin_orbit_eV": 0.39}, "ground_state": {"method": "r²SCAN", "program": "dft", "energy_above_hull_meV_per_atom": 96, "band_gap_eV": 0.0, "magnetic_order": "none"}, "notes_on_the_results": {"notes": ["The remaining notes are on the crystal's structure and ground state.", "Another structure of this formula, one built by analogy with a form of CrSb₂, in space group Pnnm, lies 85 meV per atom below the crystal.", "Another structure of this formula, a measured one (COD 2107004) in space group C2/m, lies 17 meV per atom below the crystal.", "The ground state's bands, in r²SCAN, touch or overlap only slightly, and that functional can close a real gap."]}, "run_times": {"this_property": ["HSE06 single point with band energies, 5 runs (6 atoms, 300 k-points): from 24 s (bands at 5 k-points) to 29 s (bands at 10 k-points) on 16 vCPUs (Intel Xeon), summing to 2.2 min.", "r²SCAN+SOC single point with band energies (6 atoms, 360 k-points, with a search for the band edges over many further k-points): 10 s on 16 vCPUs (AMD EPYC).", "HSE06+SOC single point with band energies, 3 runs (6 atoms, 300 k-points): from 2.9 min (bands at 5 k-points) to 5.8 min (bands at 10 k-points) on 16 vCPUs (Intel Xeon), summing to 13 min.", "Together these used 4.2 vCPU-hours."]}}